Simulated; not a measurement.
{"formula": "La6Mg5Ag", "space_group": "Cmmm", "property": "optical response and colour of a metal", "method": {"name": "r²SCAN", "program": "dft", "known_error": "In our tests on 21 metals, its reflectance near 633 nm missed the measured one by 4 percentage points in the median, but by 19 to 28 in copper, TiN and AuAl₂, and in an earlier test by 38 in VN."}, "notes": ["The spectrum is that of independent particles, without local fields or spin–orbit coupling. The free electrons' damping isn't calculated, but taken as 0.1 eV. The transitions between bands are smeared by 0.1 eV, and their lifetimes, which would smooth peaks and dips, are left out.", "A reflectance is a flat surface's at normal incidence, and the colour is that of its mirror reflection in daylight. They and ε are means over polarisations. The film is free-standing and has that mean ε, and the sunlight is AM1.5G. The sphere is far smaller than the wavelength, and a value for a range is a mean over photon energy. The dip is the lowest clear local minimum from 390 to 750 nm, and its place is only rough.", "r²SCAN misplaces the f levels of La, so the transitions from or to them are unreliable.", "The lowest plasmon is taken as the first energy at which ε₁ rises through zero with an ε₂ under 2, or under 5 if that zero is sharp. The strongest peak of energy loss can lie far higher."], "structure": {"cell": {"a": 5.586, "b": 16.773, "c": 7.9}, "sites": [["La", "4k", 0, 0, 0.2566], ["La", "8n", 0, 0.3377, 0.251], ["Mg", "2b", 0.5, 0, 0], ["Mg", "4i", 0, 0.1692, 0], ["Mg", "4j", 0, 0.1744, 0.5], ["Ag", "2c", 0.5, 0, 0.5]], "relaxed_in": "r²SCAN", "starting_structure": "a calculated one from the Alexandria database"}, "values": {"unscreened_plasma_energy_of_free_electrons_eV": 2.76, "least_unscreened_plasma_energy_over_polarisations_eV": 2.67, "polarisation_of_plasmon_and_onset": "none, as they are those of the mean ε", "lowest_plasmon_eV": 4.88, "interband_onset_eV": null, "width_of_clear_window_above_plasmon_eV": 0.0, "reflectance_percent": {"450 nm": 55, "550 nm": 54, "633 nm": 63, "650 nm": 63}, "permittivity_at_633_nm": {"ε1": -8.6, "ε2": 16}, "dip_in_reflectance": {"wavelength_nm": 530, "reflectance_percent": 54}, "interband_ε2": {"0.5 eV": 44, "0.75 eV": 32, "1 eV": 31, "1.25 eV": 33, "1.5 eV": 27, "2 eV": 15, "3 eV": 9.0, "5 eV": 4.3}, "plasmonic_quality_−ε1/ε2_at_633_nm": 0.53, "colour_CIELAB": {"L*": 80, "a*": 4, "b*": 1, "C*": 4}, "sunlight_absorbed_by_an_opaque_piece_percent": 39, "daylight_through_a_10_nm_film_percent": 30, "width_of_hyperbolic_range_eV": 0.0, "absorption_of_a_small_sphere_in_water_um2_per_um3": {"400 to 700 nm": 22, "700 to 1350 nm": 5.0}, "mean_interband_ε2_from_800_to_2500_nm": 32}, "ground_state": {"method": "r²SCAN", "program": "dft", "energy_above_hull_meV_per_atom": 18, "magnetic_order": "none"}, "notes_on_the_results": {"notes": ["The free electrons' plasma energy is 2.76 eV (2.8 along a, 2.7 along b and 2.9 along c). The mean ε₁ first rises through zero at 0.87 eV, but with an ε₂ of 32 that is too damped to count as a plasmon. The lowest zero that is sharp, or has little loss, is the plasmon at 4.88 eV. By axis, the lowest plasmons are: 4.88 eV (a zero at 0.85 eV is too damped) along a, 4.87 eV (a zero at 0.87 eV is too damped) along b and 4.88 eV (a zero at 0.88 eV is too damped) along c.", "Up to 8 eV, the mean ε₂ of the transitions between bands has a local peak of 5.3 at 5.3 eV. It is already over 1 at 0.3 eV, the lowest energy that is looked at, so no onset is given. It is over 1 at the plasmon, so no clear window, in which it would stay under 1, opens there.", "Between 0.5 and 5 eV, a small sphere of it in water absorbs with its most prominent peak at 4.60 eV, where its cross-section for each volume is 119 μm² per μm³ and ε is −1.9 + 3.3i. The sphere's plasmon needs ε₁ near −3.5 and a small ε₂.", "From 1.20 eV to 1.26 eV, ε₁ is negative for one polarisation and positive for another. But to count as hyperbolic it has to be larger in size than ε₂ in both, and no such range is 0.05 eV wide. Within that stretch it comes nearest at 1.24 eV, where ε is 0.75 + 33i along a, −0.36 + 34i along b and −0.97 + 33i along c."]}, "run_times": {"this_property": ["r²SCAN single point with independent-particle optics (12 atoms, 160 k-points, 80-point k-mesh for the optics, 242 bands, k·p interpolation between the k-points): 3.1 min on 4 vCPUs (AMD EPYC)."]}}